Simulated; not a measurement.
{"formula": "Cd4As2Br3", "space_group": "Pa-3", "property": "relaxed structure and ground state", "method": {"name": "SCAN", "program": "VASP 6.6.1", "in_general": "The crystal is relaxed with density functional theory in VASP, a plane-wave PAW code, using SCAN, a meta-GGA functional, with spin. DFT starts from a learned potential's guess (PET-MAD or PET-OMat) where that lies near the starting structure, and from the starting structure too where the guess goes far. A few collinear magnetic orders are tried wherever a moment survives, and the relaxation keeps the starting symmetry unless such an order lowers it. All this is at 0 K, for perfectly ordered crystals, without zero-point energy, spin–orbit coupling, a Hubbard U or long-range dispersion forces. VASP gives the energies, forces and stresses, and our own optimiser moves the atoms and the cell, with the stress corrected for the finite cutoff."}, "structure": {"cell": {"a": 12.697}, "sites": [["Cd", "8c", 0.2202, 0.2202, 0.2202], ["Cd", "24d", 0.0127, 0.7492, 0.4708], ["As", "8c", 0.1038, 0.1038, 0.1038], ["As", "8c", 0.4454, 0.4454, 0.4454], ["Br", "24d", 0.0696, 0.7347, 0.6851]], "relaxed_in": "SCAN", "starting_structure": "a measured one from the Crystallography Open Database", "before_relaxation": {"space_group": "Pa-3", "cell": {"a": 12.625}, "sites": [["Cd", "8c", 0.2197, 0.2197, 0.2197], ["Cd", "24d", 0.0124, 0.7491, 0.4737], ["As", "8c", 0.1024, 0.1024, 0.1024], ["As", "8c", 0.4452, 0.4452, 0.4452], ["Br", "24d", 0.0683, 0.738, 0.6875]]}}, "values": {"volume_Å3_per_atom": 28.43, "density_g_per_cm3": 5.45, "formation_energy_eV_per_atom": -0.596, "band_gap_eV": 1.41, "least_direct_gap_eV": 1.41, "magnetic_order": "none"}, "measured": ["Measured at 150 K: a = 12.625 Å (Kars et al., Acta Crystallographica E, 2014; COD 2239407). The relaxed volume is 1.7% larger. In the measured cell, the relaxed fractional coordinates put every atom within 0.06 Å of its measured place."], "notes_on_the_results": {"notes": ["Relaxed Cd₄As₂Br₃: space group Pa-3, 72 atoms in the primitive cell, 28.43 Å³ per atom, 5.45 g/cm³", "Neighbours: Cd1 has 1 As at 2.56 Å and 3 Br at 2.77 Å [CdAsBr₃, with angles of 89 and 126°]. Cd2 has 2 As at 2.55 and 2.57 Å and 2 Br at 2.82 and 2.98 Å [CdAs₂Br₂, with angles of 85 to 141°]. As1 has 4 Cd (3 at 2.55 and 1 at 2.56 Å). As2 has 1 As at 2.40 Å and 3 Cd at 2.57 Å. Br has 3 Cd (1 at 2.77, 1 at 2.82 and 1 at 2.98 Å). The shortest Cd–Cd distance is 3.84 Å.", "Formation energy: −0.596 eV per atom, from hcp Cd (space group P6_3/mmc), grey As (space group R-3m) and solid Br₂ (space group Cmce).", "Magnetism: no moments survive from a start with parallel spins.", "Band gap (SCAN): 1.41 eV, direct, at Γ."]}, "run_times": {"this_calculation": ["The learned potential PET-MAD, first guess at the structure, which DFT may not use (72 atoms): 17 s on 4 vCPUs (AMD EPYC).", "VASP, SCAN single point, 2 runs (72 atoms): 27 min (3×3×3 k-mesh) and 28 min (4 k-points, spin-polarised, light settings) on 16 vCPUs.", "The learned potential PET-OMat, finite-difference Hessian to precondition DFT's relaxation (72 atoms): 14 s on 4 vCPUs (AMD EPYC).", "VASP, SCAN relaxation (72 atoms, 4 k-points, 4 steps): 72 min on 16 vCPUs (AMD EPYC).", "VASP, SCAN single point with band energies (72 atoms, 2×2×2 k-mesh, bands at 8 k-points): 66 min on 16 vCPUs (Intel Xeon).", "Together these used 52 vCPU-hours."]}}